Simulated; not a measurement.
{"formula": "ErTiGe", "space_group": "P4/nmm", "property": "magnetic ground state among collinear orders", "method": {"name": "r²SCAN", "program": "our DFT code", "known_error": "On metals with no moment on V to Ni or in an f shell in our tests, it told rightly whether a magnet has a net moment or is an antiferromagnet in 4 of 7, gave moments to 7 of 18 that have no magnetic order, and made weak magnets' moments several times too large. Its competing phases and elements may have used one too. Put on one zero, their energies agreed within 0.13 meV per atom in nine of ten, but about one magnetic run in fifty ended in another state."}, "notes": ["The moments are spins alone, and a site's is that within a sphere whose radius is about 0.4 of its atom's shortest bond.", "Er is calculated as trivalent, with its 4f electrons held in the core, so their moment and levels are left out. Its PAW file is pslibrary's, regenerated with an added f projector that was set by agreement with VASP.", "r²SCAN can give a metal moments that are too large, or that the real one lacks, and can choose the wrong order."], "caution": "Some of these results are doubtful; see the notes after them.", "values": {"magnetic_order_without_4f_moments": "ferromagnetic", "kind_of_order_is_decided_in_this_method": true, "net_moment_without_4f_moments_μB_per_formula_unit": 0.5, "magnetisation_without_4f_moments_T": 0.095, "site_moments_without_4f_moments_μB": {"Er": -0.14, "Ti": 0.72}, "spin_polarisation_at_fermi_level_percent_without_4f_moments": -33, "list_of_orders": [{"order": "parallel spins", "energy_meV_per_magnetic_atom": 0}, {"order": "spins opposed in 1/4 of the Ti–Ti pairs at 2.84 Å and none at 7.63 Å", "energy_meV_per_magnetic_atom": 9.1}, {"order": "spins opposed in none of the Ti–Ti pairs at 2.84 Å and half at 7.63 Å", "energy_meV_per_magnetic_atom": 13.3}, {"order": "spins opposed in half of the Ti–Ti pairs at 2.84 Å and none at 7.63 Å", "energy_meV_per_magnetic_atom": 22}]}, "structure": {"origin_choice": 2, "cell": {"a": 4.015, "c": 7.628}, "sites": [["Er", "2c", 0.25, 0.25, 0.3473], ["Ti", "2a", 0.75, 0.25, 0], ["Ge", "2c", 0.25, 0.25, 0.7535]], "relaxed_in": "r²SCAN", "starting_structure": "a measured one from the Crystallography Open Database"}, "measured": ["The measured magnetic order of its Er atoms is antiferromagnetic, by magnetic susceptibility, at low temperature (Welter et al., Journal of Alloys and Compounds, 1999). The calculation holds the 4f electrons of Er in the core, and so leaves out their moments.", "The measured ordered moment of its Er atoms is 8.6 ± 0.2 μB, at 2 K, by neutron diffraction, on a powder (Klosek, thesis, 2002). The calculation holds the 4f electrons of Er in the core, and so leaves out their moments.", "A real order can be non-collinear, or repeat over a longer distance than any of the few arrangements that are calculated.", "An ordered moment that is measured by neutrons includes the orbital part, and in an antiferromagnet is lowered by zero-point fluctuations of the spins, while a calculated one is the spin within a sphere."], "ground_state": {"method": "r²SCAN", "program": "our DFT code", "energy_above_hull_meV_per_atom": 0}, "notes_on_the_results": {"notes": ["By their coarse meshes of k-points, the list's energies can be several meV off.", "The polarisation is averaged over about 0.1 eV, and is negative since it favours the minority spin.", "Learned potentials relaxed some other structures of this formula and put them higher, and DFT didn't calculate them, so one may still be lower.", "This is the lowest state found from 11 collinear starts. The list's distances and energies, per Ti, are from rougher runs with fewer k-points, on the structure relaxed from parallel spins. With the two compared states relaxed and with the full k-points, the best other state lies 5.0 meV per Ti higher. The best other state turns over less often than the simplest orders do, as with two layers up and two down. Against parallel spins, one of the simplest lies at +23 meV per Ti with the full k-points, and any that had only a rougher run may lie lower. The list leaves out further states, from +25 up."]}}